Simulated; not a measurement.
{"series": "Ti adatoms on monolayer WS₂, under strain", "what_changes": "the biaxial strain", "about": "These values are gathered from the members' own records, and the series may have further members that aren't given here. A pair of members is compared in the methods that have both. The methods disagree on it if two put it in opposite orders, each by more than any stated margin, and it's otherwise too close to tell if one is within that margin. Signs are counted likewise. A percentage is null where the mean size is within the margin. Agreement between methods doesn't show that they're right.", "quantities": [{"quantity": "adsorption energy, in eV", "methods_and_checks": ["Plane-wave PAW in the DFT code. Sites and paths were searched on a learned potential that was corrected to each member's first method, and were converged in every semilocal one, while any hybrid's values are single points. An adsorption energy is from the clean slab and the free atom, and is negative where the atom binds. Against 26 measured adsorption energies of metal atoms, nearly all on metals, r²SCAN+rVV10's median error is 26% (0.53 eV; always guessing the measured median gives 15%), and it binds too strongly in 21. That misses our mark of 10%."], "members": [{"member": "no strain", "note": "Its own record lists a doubt, and the adatom is only metastable on the surface. A rearranged structure has an adsorption energy of -2.67 eV in r²SCAN+rVV10.", "r²SCAN+rVV10": -1.86, "HSE06+D3(BJ)": -1.838}, {"member": "1.5% of biaxial tension", "note": "Its own record lists a doubt.", "r²SCAN+rVV10": -1.932, "PBEsol": -2.576, "HSE06+D3(BJ)": -1.919}, {"member": "3% of biaxial tension", "note": "Its own record lists a doubt.", "r²SCAN+rVV10": -2.053, "HSE06+D3(BJ)": -2.068}]}, {"quantity": "barrier for hopping, in the easiest direction, in eV", "methods_and_checks": ["Plane-wave PAW in the DFT code. Sites and paths were searched on a learned potential that was corrected to each member's first method, and were converged in every semilocal one, while any hybrid's values are single points. A barrier for hopping is the highest saddle on the lowest route that was found from the adatom's lowest site to a copy of it, less that site's energy. On flat faces, mostly of metals, r²SCAN+rVV10's barriers have a median error of 26% against 87 measurements, which misses our mark of 20%. Only 9 of them weren't on metals."], "members": [{"member": "1.5% of biaxial tension", "note": "Its own record lists a doubt.", "r²SCAN+rVV10": 0.457, "PBEsol": 0.653, "HSE06": 0.439}, {"member": "3% of biaxial tension", "note": "Its own record lists a doubt.", "r²SCAN+rVV10": 0.454, "HSE06": 0.404}]}]}